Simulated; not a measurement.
{"formula": "C4H6O2N2", "space_group": "P2_1/c", "property": "band gap under pressure", "method": {"name": "r²SCAN+rVV10, from cells of slightly less and more volume with the shape and atoms relaxed, at 0 K", "program": "dft", "known_error": "In our tests of r²SCAN on nine mostly stiff crystals without moments, the gap's dE/d ln V was on average 1.0 eV from the measured one and its dE/dP 7 meV per GPa, though a soft crystal's error per GPa can be many times that."}, "notes": ["Its molecules, chains or layers are only weakly bound to one another, so the modulus, and any slope per GPa, is rough.", "The remaining notes are on the crystal's structure and ground state.", "In a crystal of molecules, the gap in r²SCAN+rVV10 was typically 35 to 45% narrower than by G₀W₀ in our tests."], "structure": {"cell": {"a": 3.806, "b": 11.475, "c": 5.07, "beta": 94.91}, "sites": [["C", "4e", 0.0209, 0.1243, 0.4433], ["C", "4e", 0.2188, 0.0709, 0.6818], ["H", "4e", 0.1522, 0.6913, 0.9846], ["H", "4e", 0.2111, 0.17, 0.3305], ["H", "4e", 0.3266, 0.576, 0.3905], ["O", "4e", 0.409, 0.1347, 0.8327], ["N", "4e", 0.1849, 0.5428, 0.2245]], "relaxed_in": "r²SCAN+rVV10", "starting_structure": "a measured one from the Crystallography Open Database"}, "values": {"gap_slope_with_pressure_meV_per_GPa": -64.1, "gap_slope_with_log_volume_eV": 1.29, "least_direct_gap_slope_with_log_volume_eV": 1.15, "hydrostatic_bulk_modulus_GPa": 20.1}, "ground_state": {"method": "r²SCAN+rVV10", "program": "dft", "energy_above_hull_meV_per_atom": 145, "band_gap_eV": 4.65, "magnetic_order": "none"}, "notes_on_the_results": {"notes": ["With 2% less and more volume (steps of 0.02 in ln V), and the shape and atoms relaxed, the pressure changes by +0.43 and −0.37 GPa, which is a bulk modulus of 20.1 GPa. Each 1% of volume changes a by 0.42%, b by 0.33% and c by 0.29%, and the angles too.", "The r²SCAN+rVV10 gap changes by −27 meV when squeezed and by +25 meV when stretched, so dE/d ln V is 1.29 eV and dE/dP is −64.1 meV per GPa.", "The least direct gap changes by −23 meV when squeezed and by +22 meV when stretched, so its dE/d ln V is 1.15 eV and its dE/dP is −57.2 meV per GPa."]}, "run_times": {"this_property": ["r²SCAN+rVV10 relaxation in a fixed cell, 9 runs (28 atoms, 198 k-points): from 6 s (3 steps) to 47 s (7 steps) on 16 vCPUs, summing to 3.5 min.", "r²SCAN+rVV10 single point with band energies, 3 runs (28 atoms, 48 k-points, bands at 56 k-points): 7 to 14 s each on 16 vCPUs, summing to 31 s.", "Together these used 64 vCPU-minutes."]}}